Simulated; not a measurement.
{"formula": "AgCu2ZrCl8", "space_group": "P-1", "property": "relaxed structure and formation energy", "method": {"name": "r²SCAN+rVV10", "program": "dft", "known_error": "On compounds with a large volume per atom in our tests, it missed measured formation enthalpies by 0.06 eV per atom and volumes by 1.7% on average. Its competing phases and elements may have used any of our builds. Put on one zero, their energies agreed within 0.13 meV per atom in nine of ten, but about one magnetic run in fifty ended in another state."}, "notes": ["The hull is built from a list of measured and predicted phases of these elements, in the same method. Most of those were relaxed by a learned potential and then loosely by DFT, which in a few left the potential's cell as it was.", "In our tests the cohesive energies of 22 transition metals missed by 0.4 eV per atom on average, and a compound carries its elements' errors in proportion.", "A label such as Cl1 counts that element's sites, in the structure's order.", "Our list of phases has no other structure of this formula, so none was compared.", "r²SCAN binds monovalent Cu in halides too weakly against divalent Cu and the metal, by 0.3 to 0.5 eV for each Cu atom in our tests against measurement. So it makes the real CuCl, CuBr and CuI unstable, and halides with less Cu too stable.", "Its gap is called direct or indirect in the zone of the magnetic cell, which is twice as large as the crystal's primitive cell and folds its bands.", "Without a U, the gap in r²SCAN+rVV10 of a compound with moments on an open d shell can be several times too narrow.", "r²SCAN+rVV10 can choose the wrong magnetic order, or give one to a crystal that really has none."], "values": {"formation_energy_eV_per_atom": -1.305, "energy_above_hull_meV_per_atom": 22, "cohesive_energy_eV_per_atom": 3.63, "band_gap_eV": 0.41, "gap_is_direct": false, "least_direct_gap_eV": 0.45, "density_g_per_cm3": 3.6, "volume_Å3_per_atom": 23.46, "magnetic_order": "antiferromagnetic", "kind_of_order_is_decided_in_this_method": true, "net_moment_μB_per_formula_unit": 0.0, "dimensions_of_bonding": 3, "is_polar": false, "nearest_neighbours_Å": {"Cu–Cl": 2.23, "Zr–Cl": 2.45, "Ag–Cl": 2.64}, "neighbours": {"Ag": "6 Cl (2 at 2.64, 2 at 2.68 and 2 at 2.92 Å) [AgCl₆ octahedron, uneven bonds, angles 78 to 102°]", "Cu": "4 Cl at 2.23 to 2.38 Å [CuCl₄, with angles of 98 to 133°]", "Zr": "6 Cl (2 at 2.45, 2 at 2.48 and 2 at 2.52 Å) [ZrCl₆ octahedron]", "Cl1": "1 Zr at 2.45 Å and 1 Ag at 2.64 Å (Zr–Cl–Ag 101°)", "Cl2": "1 Cu at 2.38 Å, 1 Zr at 2.52 Å (Cu–Cl–Zr 122°) and 1 Ag at 2.92 Å", "Cl3": "1 Cu at 2.26 Å and 1 Zr at 2.48 Å (Cu–Cl–Zr 112°)", "Cl4": "2 Cu at 2.23 and 2.28 Å (82° apart) and 1 Ag at 2.68 Å"}, "shortest_distances_of_other_pairs_Å": {"Cu–Cu": 2.95, "Ag–Zr": 3.92, "Cu–Zr": 3.94}, "lowest_mixture_of_other_formulas": [{"formula": "Ag2ZrCl6", "space_group": "P2_1/c", "share_of_atoms": 0.375, "formation_energy_eV_per_atom": -1.506, "structure_is_from": "Alexandria"}, {"formula": "Cu3Cl4", "space_group": "I-42m", "share_of_atoms": 0.292, "formation_energy_eV_per_atom": -0.725, "structure_is_from": "OQMD"}, {"formula": "ZrCl4", "space_group": "P2/c", "share_of_atoms": 0.208, "formation_energy_eV_per_atom": -2.161, "structure_is_from": "the Materials Project"}, {"formula": "CuCl2", "space_group": "C2/m", "share_of_atoms": 0.125, "formation_energy_eV_per_atom": -0.804, "structure_is_from": "the Materials Project"}], "energy_above_that_mixture_meV_per_atom": 22}, "structure": {"cell": {"a": 6.127, "b": 6.43, "c": 7.841, "alpha": 70.79, "beta": 88.58, "gamma": 75.23}, "sites": [["Ag", "1a", 0, 0, 0], ["Cu", "2i", 0.4533, 0.3531, 0.1783], ["Zr", "1b", 0, 0, 0.5], ["Cl", "2i", 0.1063, 0.2171, 0.6737], ["Cl", "2i", 0.0947, 0.2698, 0.2114], ["Cl", "2i", 0.3921, 0.7542, 0.5372], ["Cl", "2i", 0.4249, 0.7344, 0.0668]], "relaxed_in": "r²SCAN+rVV10", "before_relaxation": {"source": "a calculated one from the Alexandria database", "space_group": "P-1", "cell": {"a": 6.385, "b": 6.937, "c": 8.127, "alpha": 68.93, "beta": 86.38, "gamma": 75.4}, "sites": [["Ag", "1a", 0, 0, 0], ["Cu", "2i", 0.4635, 0.3566, 0.1811], ["Zr", "1b", 0, 0, 0.5], ["Cl", "2i", 0.1025, 0.187, 0.6807], ["Cl", "2i", 0.1274, 0.2514, 0.2276], ["Cl", "2i", 0.3694, 0.7507, 0.5489], ["Cl", "2i", 0.3949, 0.7218, 0.0559]]}}, "notes_on_the_results": {"notes": ["DFT reaches this structure both by itself and after a learned potential has taken the relaxation's first steps. No distortion of lower symmetry was looked for, except any that an order of spins or orbitals brings, so the crystal may be unstable against one.", "Through its 6 Cl, Ag shares edges with 2 Zr, and corners with 6 Cu. Through its 4 Cl, Cu shares an edge with 1 Cu, and corners with 3 Ag and 2 Zr. Through its 6 Cl, Zr shares edges with 2 Ag, and corners with 4 Cu.", "The formation energy is relative to fcc Ag, fcc Cu, ω-Zr (lower in r²SCAN+rVV10 than its usual form) and Cl₂ molecules."]}, "run_times": {"relaxation_and_ground_state": ["The learned potential PET-MAD, first guess at the structure, which DFT may not use (12 atoms): 14 s on 4 vCPUs (AMD EPYC).", "r²SCAN+rVV10 single point, 33 runs (spin-polarised): from 6 s (12 atoms, 72 k-points, light settings) to 94 s (48 atoms, 12 k-points, light settings) on 16 vCPUs, summing to 12 min.", "r²SCAN+rVV10 single point (12 atoms, 48 k-points, light settings): 14 s on 4 vCPUs (Intel Xeon).", "r²SCAN+rVV10 relaxation, 3 runs (12 atoms, spin-polarised): from 18 s (40 k-points, 2 steps) to 26 s (72 k-points, 6 steps) on 16 vCPUs (Intel Xeon), summing to 65 s.", "r²SCAN+rVV10 single point, 2 runs (24 atoms, 24 k-points, spin-polarised, light settings): 34 to 66 s each on 16 vCPUs (Intel Xeon).", "r²SCAN+rVV10 single point with band energies, 2 runs (24 atoms, 72 k-points, spin-polarised): 2.7 min (bands at 60 k-points) and 3.5 min (bands at 143 k-points) on 16 vCPUs (Intel Xeon).", "Together these used 5.7 vCPU-hours."]}}